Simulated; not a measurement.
{"formula": "Li3La2NpS6", "space_group": "C2/m", "property": "band gap", "method": {"name": "HSE06, without phonons or spin–orbit coupling", "program": "dft", "known_error": "We have no test on such magnets, and in our tests on four magnetic dioxides of actinides HSE06 missed the measured gap by 0.3 eV on average."}, "notes": ["Whether the gap is direct is judged in the zone of the magnetic cell, which is twice as large as the crystal's primitive cell and folds its bands.", "Spin–orbit coupling, which is left out, splits a partly filled f shell, and may change this gap markedly.", "The remaining notes are on the crystal's structure and ground state.", "A partly filled 5f shell has several states in r²SCAN, and a calculation can end in one that is up to 0.1 eV per atom above the lowest, with another gap and another ranking of the magnetic orders.", "The ground state's moments on neptunium are the spins alone, without the orbital moments that spin–orbit coupling brings. The real moments on neptunium, and their order, may be quite different, or they may vanish.", "r²SCAN puts the filled 5f levels of neptunium too high and the empty ones too low, so the real gap may be much wider than r²SCAN's.", "r²SCAN can choose the wrong magnetic order, or give one to a crystal that really has none."], "caution": "The crystal's structure or ground state is in some doubt; see the notes after the results.", "values": {"band_gap_eV": 1.96, "gap_type": "indirect", "least_direct_gap_eV": 2.02, "band_gap_with_spin_orbit_eV": null}, "structure": {"cell": {"a": 7.125, "b": 12.398, "c": 6.616, "beta": 110.62}, "sites": [["Li", "2a", 0, 0, 0], ["Li", "4g", 0, 0.3452, 0], ["La", "4h", 0, 0.1675, 0.5], ["Np", "2d", 0, 0.5, 0.5], ["S", "4i", 0.2565, 0, 0.7547], ["S", "8j", 0.2463, 0.3375, 0.7555]], "relaxed_in": "r²SCAN", "starting_structure": "a calculated one from the Alexandria database"}, "ground_state": {"method": "r²SCAN", "program": "dft", "energy_above_hull_meV_per_atom": 52, "band_gap_eV": 1.15, "band_gap_with_spin_orbit_eV": 0.94, "magnetic_order": "antiferromagnetic", "kind_of_order_is_decided_in_this_method": false}, "notes_on_the_results": {"notes": ["HSE06 with spin–orbit coupling isn't set up here for magnets. The change that the coupling makes in r²SCAN would leave a gap of 1.76 eV, but what it does to this partly filled shell there needn't hold in HSE06.", "The remaining notes are on the crystal's structure and ground state.", "The magnetic order is undecided, since the orders that were compared may have ended in different structures or states."]}, "run_times": {"this_property": ["HSE06 single point with band energies, 2 runs (24 atoms, 18 k-points, bands at 7 k-points, spin-polarised): 17 min each on 32 vCPUs (Intel Xeon).", "PBEsol+U single point, 2 runs (24 atoms, 6 k-points, spin-polarised): 46 to 70 s each on 4 vCPUs (Intel Xeon).", "PBEsol+U search for the lowest filling of the orbitals (24 atoms, 6 k-points, spin-polarised, light settings): 2.1 min on 4 vCPUs (Intel Xeon).", "Together these used 19 vCPU-hours."]}}